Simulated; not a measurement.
{"formula": "Ag2GeTeS2", "space_group": "Imm2", "property": "surface energy and band edges", "of": {"face": "(0 1 1)", "terminations": ["half a plane of Ag, with Te at 0.65 Å beneath it as cut", "half a plane of Ag, with S at 1.39 Å beneath it as cut"]}, "method": {"name": "r²SCAN+rVV10 on a slab", "program": "dft"}, "notes": ["The cut leaves half of one plane on each side, and a face that ends in a whole plane can have very different values.", "The cut breaks 5.4 Ag–S (2.52 Å) and 5.4 Ag–Te (2.81 Å) bonds per nm², for the two new faces together.", "The slab's two sides differ, so its energy and stress are their means, and any pair of numbers is in the order of the terminations.", "The slab is bare and stoichiometric. A learned potential (PET-OMat) chose its cut.", "The values leave out spin–orbit coupling.", "The remaining notes are on the crystal's structure and ground state.", "r²SCAN+rVV10 puts Cu's and Ag's filled d levels too high, so such a compound's gap is typically 0.6 to 1.1 eV too narrow, and can close."], "caution": "Some of these results are doubtful; see the notes after them.", "structure": {"cell": {"a": 4.113, "b": 11.938, "c": 6.065}, "sites": [["Ag", "4d", 0, 0.3204, 0], ["Ge", "2a", 0, 0, 0.0779], ["Te", "2b", 0, 0.5, 0.3006], ["S", "4d", 0, 0.1577, 0.2643]], "relaxed_in": "r²SCAN+rVV10", "starting_structure": "a calculated one, made by putting other elements into a structure from the Materials Project or the Crystallography Open Database and relaxing it with the learned potential PET-OMat", "slab": {"atoms": 48, "thickness_A": 21.6, "surface_cell": {"a": 7.0, "b": 8.23, "gamma": 107.1}}}, "values": {"mean_surface_energy_J_per_m2": null, "ionisation_energy_eV": null, "electron_affinity_eV": null}, "ground_state": {"method": "r²SCAN+rVV10", "program": "dft", "energy_above_hull_meV_per_atom": 37, "magnetic_order": "none"}, "notes_on_the_results": {"notes": ["As cut, the slab seems to have an electric field inside, from a polar cut or from charge that passes between its sides, and it wasn't relaxed. Another termination of this face needn't have one. Such a field tilts a slab's levels, and makes its energy depend on its thickness. So its figures are unreliable, and none is given as a value."], "on_the_method": {"known_error": "None applies, since it gives no value."}}, "run_times": {"this_property": ["The learned potential PET-OMat, first guess at the structure, which DFT may not use (6 atoms): 11 s on 4 vCPUs (Intel Xeon).", "The learned potential PET-OMat, screening and relaxations of candidate slabs, 4 runs (at most 128 atoms): from 31 s (1 face) to 3.1 min (14 faces) on 16 vCPUs, summing to 5.5 min.", "r²SCAN+rVV10 relaxation in a fixed cell, 4 runs (cell with vacuum, 6 steps): from 15 s (18 atoms, 24 k-points) to 43 s (48 atoms, 8 k-points) on 16 vCPUs (AMD EPYC), summing to 1.9 min.", "r²SCAN+rVV10 single point, 7 runs: from 15 s (6 atoms, 160 k-points) to 53 s (12 atoms, 112 k-points) on 4 vCPUs, summing to 3.7 min.", "r²SCAN+rVV10 single point, 13 runs: from 11 s (12 atoms, 120 k-points) to 4.7 min (84 atoms, 40 k-points, cell with vacuum) on 16 vCPUs, summing to 15 min.", "r²SCAN+rVV10 single point with band energies, 2 runs (cell with vacuum): 32 s (24 atoms, 35 k-points, bands at 26 k-points) and 50 s (48 atoms, 15 k-points, bands at 14 k-points) on 16 vCPUs (AMD EPYC).", "r²SCAN+rVV10 single point with band energies (6 atoms, 135 k-points, bands at 1 k-point): 7 s on 4 vCPUs (AMD EPYC).", "HSE06 single point with band energies (6 atoms, 135 k-points, bands at 1 k-point): 14 s on 16 vCPUs (AMD EPYC).", "HSE06 single point, 3 runs: from 17 s (6 atoms, 135 k-points) to 72 s (30 atoms, 6 k-points, cell with vacuum) on 16 vCPUs (AMD EPYC), summing to 2.0 min.", "Together these used 7.3 vCPU-hours.", "These runs were for 5 cuts of its faces together."]}}